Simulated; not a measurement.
{"material": "amorphous Si₁O₁.₄₅N₀.₃₆ on InGaSb₂", "family": "amorphous insulators on silicon, germanium and other cubic channels", "design": {"channel": "InGaSb2", "host": "Si", "guest": "Si", "share": 0.1, "nitrogen": 0.2}, "what": "one periodic stack of amorphous Si₁O₁.₄₅N₀.₃₆ and InGaSb₂(001), with two interfaces", "formula": "Ga24In24N28O108Sb40Si69", "method": "A stack is periodic, with two abrupt interfaces on InGaSb₂(001), and has no native oxide, interlayer, hydrogen or fixed charge. Both of the channel's faces end in Ga and In. The insulator has just enough extra anions to take the electrons of the faces' cut bonds. The channel is an unstrained, ordered cell of eight atoms, and not a random alloy. The insulator was melted and quenched between the faces by the learned potential PET-MAD, with every mass set to 25 u, under restraints that keep the channel whole, its back bonds free of anions, the anions apart and the film unpolarised. Then r²SCAN relaxed it for up to about eight steps at one k-point, with the channel's inner planes held, and lined up the two sides by the potentials at their atoms. The insulator's edges are medians over 6 cells of the glass alone, which PET-MAD quenched and r²SCAN relaxed. They are from PBE0 with 1/ε∞ of exact exchange, in one snapshot of PET-MAD's zero-point and 300 K vibrations. The channel's edges are HSE06's at r²SCAN's lattice, with the valence edge raised as spin–orbit coupling raises r²SCAN's. The code is our DFT code, but for the channel's lattice and spin–orbit shift and the glass's ε∞, which are VASP's.", "check_against_measurements": {"summary": "This method failed its check, against internal photoemission from one group on 12 channels and photoemission from seven groups on silicon. Between channels, a change in the insulator's conduction edge over the channel's valence edge was 0.68 eV off (root mean square), where 0.5 was allowed and predicting no change gives 0.70. A change of insulator was 0.69 eV off for electrons, against 0.64, and 0.87 for holes, against 0.92. Without silica, both were about twice as far off as predicting no change. Against internal photoemission, the conduction edges of insulators other than silica lay 0.5 eV too low on silicon, on average, and 0.5 eV too high on germanium. Barriers for holes were 0.7 eV too high on average, and Al₂O₃'s and HfO₂'s on silicon 0.9 to 2.3 eV too high. Nine of the alloy channels weren't compared, SiGe among them. The channel's gap, which the barrier for electrons subtracts, is unchecked, as are the density, the permittivity and the bonds.", "properties": {}}, "caveats": ["The potential feels no long-range field, and it sets where the ions near the interface end up, and so the interface's dipole. Melting eight pairs again in r²SCAN moved their mean barriers by up to 0.7 eV, and the standard errors leave that out.", "A stack has a gap if r²SCAN gives it over 0.3 eV at its one k-point. The others are averaged in, and the mean is unsound if they are the majority.", "By our own rule, a cell is partly crystallised if its cations' strongest Bragg peak is over half a perfect crystal's. Glassy ones have 0.15 to 0.4 of it, and some lie between.", "The hybrid's gaps of these glasses can miss those of real films by about 2 eV either way. Silica's is 9.9 eV against a measured 8.9 (Afanas'ev and Stesmans, 2000)."], "caution": "Some of these results are doubtful; see the notes after them.", "this_stack": {"electron_barrier_ev": 3.627, "hole_barrier_ev": 3.647, "r2scan_gap_at_one_k_point_ev": 0.679}, "mean_of_all_stacks": {"electron_barrier_ev": 3.943, "hole_barrier_ev": 3.332, "percent_with_a_gap": 50.0}, "partly_crystallised": false, "strongest_bragg_peak_of_the_cations": 0.124, "mean_atom_of_the_channel_faces": {"bonds_to_insulator_anions": 1.812, "bonds_to_insulator_cations": 0.0, "bonds_along_the_face": 0.0, "share_with_under_four_bonds": 0.438}, "largest_force_left_ev_angstrom": 0.611, "quench_ps": 13.8, "structure_from_learned_potential": {"lattice_angstrom": [[12.697, 0.0, 0.0], [0.0, 12.697, 0.0], [0.0, 0.0, 35.638]], "sites_fractional": [["Ga", 0.9603, 0.0368, 0.4396], ["In", 0.1827, 0.2232, 0.4468], ["Ga", 0.9929, 0.5568, 0.4491], ["In", 0.2998, 0.7557, 0.4345], ["Ga", 0.3995, 0.9945, 0.4493], ["In", 0.7016, 0.1969, 0.4465], ["Ga", 0.5174, 0.5224, 0.4474], ["In", 0.7939, 0.8166, 0.4307], ["Sb", 0.0993, 0.3945, 0.4069], ["Sb", 0.3546, 0.1407, 0.4002], ["Sb", 0.131, 0.8393, 0.3938], ["Sb", 0.4129, 0.6175, 0.3919], ["Sb", 0.608, 0.3652, 0.4079], ["Sb", 0.8515, 0.1381, 0.3913], ["Sb", 0.5954, 0.8917, 0.4077], ["Sb", 0.8597, 0.6253, 0.398], ["Ga", 0.9998, 0.2588, 0.3575], ["In", 0.2435, 0.9969, 0.3562], ["Ga", 0.9915, 0.7374, 0.354], ["In", 0.2476, 0.4958, 0.3581], ["Ga", 0.4963, 0.2494, 0.3574], ["In", 0.7345, 0.9871, 0.3545], ["Ga", 0.5168, 0.762, 0.3545], ["In", 0.7354, 0.4848, 0.3563], ["Sb", 0.1164, 0.125, 0.3118], ["Sb", 0.3836, 0.375, 0.3118], ["Sb", 0.1164, 0.625, 0.3118], ["Sb", 0.3836, 0.875, 0.3118], ["Sb", 0.6164, 0.125, 0.3118], ["Sb", 0.8836, 0.375, 0.3118], ["Sb", 0.6164, 0.625, 0.3118], ["Sb", 0.8836, 0.875, 0.3118], ["Ga", 0.0, 0.0, 0.2672], ["In", 0.25, 0.25, 0.2672], ["Ga", 0.0, 0.5, 0.2672], ["In", 0.25, 0.75, 0.2672], ["Ga", 0.5, 0.0, 0.2672], ["In", 0.75, 0.25, 0.2672], ["Ga", 0.5, 0.5, 0.2672], ["In", 0.75, 0.75, 0.2672], ["Sb", 0.1164, 0.375, 0.2227], ["Sb", 0.3836, 0.125, 0.2227], ["Sb", 0.1164, 0.875, 0.2227], ["Sb", 0.3836, 0.625, 0.2227], ["Sb", 0.6164, 0.375, 0.2227], ["Sb", 0.8836, 0.125, 0.2227], ["Sb", 0.6164, 0.875, 0.2227], ["Sb", 0.8836, 0.625, 0.2227], ["Ga", 0.0, 0.25, 0.1781], ["In", 0.25, 0.0, 0.1781], ["Ga", 0.0, 0.75, 0.1781], ["In", 0.25, 0.5, 0.1781], ["Ga", 0.5, 0.25, 0.1781], ["In", 0.75, 0.0, 0.1781], ["Ga", 0.5, 0.75, 0.1781], ["In", 0.75, 0.5, 0.1781], ["Sb", 0.1164, 0.125, 0.1336], ["Sb", 0.3836, 0.375, 0.1336], ["Sb", 0.1164, 0.625, 0.1336], ["Sb", 0.3836, 0.875, 0.1336], ["Sb", 0.6164, 0.125, 0.1336], ["Sb", 0.8836, 0.375, 0.1336], ["Sb", 0.6164, 0.625, 0.1336], ["Sb", 0.8836, 0.875, 0.1336], ["Ga", 0.0096, 0.9914, 0.0926], ["In", 0.255, 0.2465, 0.0874], ["Ga", 0.0053, 0.4914, 0.0898], ["In", 0.2453, 0.7538, 0.0891], ["Ga", 0.5134, 0.9921, 0.0878], ["In", 0.738, 0.2601, 0.0875], ["Ga", 0.4959, 0.5036, 0.0894], ["In", 0.7505, 0.7496, 0.0868], ["Sb", 0.1188, 0.3697, 0.0425], ["Sb", 0.4031, 0.1247, 0.0441], ["Sb", 0.1071, 0.8724, 0.0421], ["Sb", 0.3766, 0.6239, 0.047], ["Sb", 0.6074, 0.3874, 0.0417], ["Sb", 0.8832, 0.1106, 0.0541], ["Sb", 0.6346, 0.8791, 0.0367], ["Sb", 0.8863, 0.6111, 0.0464], ["Ga", 0.9852, 0.2373, 0.0102], ["In", 0.2902, 0.9594, 0.0121], ["Ga", 0.0427, 0.6883, 0.0076], ["In", 0.2275, 0.5251, 0.9985], ["Ga", 0.557, 0.2113, 0.9999], ["In", 0.8228, 0.9842, 0.9918], ["Ga", 0.4728, 0.7708, 0.0063], ["In", 0.7665, 0.4851, 0.9966], ["O", 0.7036, 0.4556, 0.7556], ["Si", 0.0823, 0.4966, 0.7345], ["N", 0.9669, 0.8195, 0.7378], ["O", 0.6891, 0.9234, 0.778], ["O", 0.1062, 0.2716, 0.7887], ["O", 0.0235, 0.878, 0.6245], ["O", 0.5694, 0.5745, 0.4903], ["O", 0.169, 0.2381, 0.9168], ["O", 0.7618, 0.8094, 0.7048], ["Si", 0.5392, 0.5705, 0.536], ["N", 0.3189, 0.8878, 0.4693], ["O", 0.5878, 0.92, 0.6786], ["Si", 0.4727, 0.8989, 0.7037], ["O", 0.8282, 0.584, 0.7985], ["O", 0.3671, 0.5378, 0.8025], ["O", 0.9778, 0.2529, 0.7326], ["N", 0.9132, 0.2609, 0.811], ["O", 0.2442, 0.8953, 0.5446], ["O", 0.5185, 0.6952, 0.9618], ["O", 0.9956, 0.2103, 0.5879], ["Si", 0.3723, 0.8128, 0.8657], ["O", 0.664, 0.7178, 0.8007], ["O", 0.2265, 0.4046, 0.8225], ["O", 0.3006, 0.3864, 0.558], ["O", 0.7652, 0.3532, 0.6735], ["Si", 0.6079, 0.1576, 0.9172], ["O", 0.6876, 0.2978, 0.5159], ["O", 0.8982, 0.0245, 0.6034], ["O", 0.7417, 0.5599, 0.6159], ["O", 0.6016, 0.2502, 0.5777], ["Si", 0.2827, 0.9629, 0.6573], ["Si", 0.7201, 0.8321, 0.8067], ["N", 0.1045, 0.6819, 0.6317], ["O", 0.8287, 0.0178, 0.8892], ["Si", 0.6545, 0.4063, 0.7953], ["O", 0.4185, 0.3992, 0.8986], ["O", 0.3691, 0.4332, 0.4899], ["Si", 0.7508, 0.7817, 0.8823], ["Si", 0.6298, 0.6295, 0.6095], ["Si", 0.306, 0.36, 0.6098], ["O", 0.3616, 0.4493, 0.6353], ["Si", 0.0475, 0.2906, 0.6968], ["O", 0.5285, 0.5809, 0.6341], ["Si", 0.3254, 0.554, 0.5039], ["O", 0.2293, 0.6774, 0.8187], ["O", 0.0255, 0.388, 0.9331], ["O", 0.044, 0.0764, 0.6497], ["Si", 0.4479, 0.288, 0.8791], ["O", 0.5682, 0.6031, 0.9084], ["O", 0.3023, 0.1144, 0.563], ["O", 0.9443, 0.539, 0.6372], ["N", 0.0491, 0.8104, 0.8152], ["N", 0.0488, 0.61, 0.7074], ["O", 0.4308, 0.2974, 0.8345], ["Si", 0.62, 0.8568, 0.6424], ["Si", 0.8817, 0.1469, 0.5931], ["O", 0.7242, 0.3299, 0.8227], ["O", 0.1971, 0.5025, 0.7567], ["O", 0.0741, 0.332, 0.8613], ["Si", 0.7764, 0.2435, 0.9674], ["O", 0.5876, 0.1134, 0.4764], ["Si", 0.7826, 0.2192, 0.8089], ["Si", 0.8876, 0.8341, 0.699], ["O", 0.4359, 0.7712, 0.9016], ["O", 0.555, 0.442, 0.547], ["O", 0.9693, 0.3015, 0.661], ["Si", 0.0725, 0.7398, 0.7231], ["N", 0.0695, 0.3961, 0.5555], ["Si", 0.1868, 0.4619, 0.5554], ["Si", 0.9116, 0.9305, 0.9046], ["O", 0.4095, 0.902, 0.5839], ["O", 0.5313, 0.1539, 0.9538], ["Si", 0.1211, 0.3534, 0.9065], ["Si", 0.1203, 0.8123, 0.6423], ["Si", 0.72, 0.6164, 0.8208], ["Si", 0.411, 0.5611, 0.6507], ["Si", 0.5827, 0.3213, 0.5408], ["O", 0.931, 0.4579, 0.8404], ["O", 0.5654, 0.2502, 0.8893], ["O", 0.1974, 0.9961, 0.6904], ["O", 0.1961, 0.0431, 0.5024], ["O", 0.5753, 0.2961, 0.6432], ["O", 0.1714, 0.9808, 0.8332], ["Si", 0.1175, 0.7059, 0.8013], ["Si", 0.0357, 0.8194, 0.4572], ["O", 0.75, 0.6656, 0.8621], ["O", 0.4074, 0.5755, 0.6959], ["N", 0.6731, 0.7368, 0.6406], ["N", 0.2657, 0.088, 0.6376], ["N", 0.8804, 0.2888, 0.8893], ["Si", 0.5207, 0.225, 0.6119], ["O", 0.5607, 0.6038, 0.7411], ["Si", 0.248, 0.1691, 0.8904], ["Si", 0.6429, 0.0349, 0.7935], ["O", 0.3762, 0.6946, 0.7595], ["Si", 0.6492, 0.5279, 0.7232], ["N", 0.4747, 0.2581, 0.5207], ["O", 0.718, 0.6164, 0.9682], ["N", 0.5969, 0.0998, 0.7559], ["Si", 0.3566, 0.3266, 0.5157], ["O", 0.1172, 0.8084, 0.688], ["Si", 0.0532, 0.9333, 0.8347], ["Si", 0.6383, 0.6666, 0.9405], ["O", 0.6046, 0.9161, 0.6032], ["Si", 0.9083, 0.327, 0.9321], ["O", 0.5412, 0.0387, 0.5442], ["Si", 0.3482, 0.664, 0.8023], ["Si", 0.7212, 0.0147, 0.865], ["Si", 0.2843, 0.4526, 0.7857], ["N", 0.1842, 0.3116, 0.6147], ["O", 0.3782, 0.9399, 0.8564], ["O", 0.1508, 0.7271, 0.7576], ["Si", 0.4545, 0.6615, 0.7257], ["O", 0.0166, 0.9459, 0.8783], ["O", 0.8829, 0.3429, 0.5292], ["N", 0.4779, 0.0933, 0.6115], ["Si", 0.9411, 0.525, 0.8021], ["N", 0.2601, 0.2442, 0.5017], ["Si", 0.2527, 0.9534, 0.867], ["Si", 0.639, 0.3379, 0.6787], ["N", 0.5642, 0.3161, 0.7769], ["O", 0.3961, 0.9208, 0.6672], ["N", 0.914, 0.2207, 0.9658], ["N", 0.9253, 0.8956, 0.4532], ["O", 0.1124, 0.8583, 0.4905], ["O", 0.3789, 0.8571, 0.9847], ["Si", 0.2205, 0.6447, 0.6105], ["O", 0.8988, 0.9458, 0.6765], ["O", 0.8149, 0.1625, 0.5555], ["O", 0.3937, 0.0775, 0.4977], ["Si", 0.8551, 0.5101, 0.6057], ["O", 0.2601, 0.7238, 0.5772], ["N", 0.7296, 0.097, 0.8249], ["O", 0.2053, 0.5304, 0.5187], ["O", 0.9691, 0.976, 0.802], ["Si", 0.2819, 0.1224, 0.5186], ["N", 0.7064, 0.88, 0.852], ["O", 0.1437, 0.2095, 0.6901], ["O", 0.9227, 0.9434, 0.9494], ["Si", 0.954, 0.446, 0.534], ["O", 0.029, 0.694, 0.4598], ["O", 0.8421, 0.8064, 0.7981], ["O", 0.3135, 0.6294, 0.4697], ["N", 0.1307, 0.635, 0.975], ["Si", 0.8062, 0.2457, 0.521], ["Si", 0.2907, 0.848, 0.5829], ["O", 0.7339, 0.5981, 0.6996], ["O", 0.4083, 0.5863, 0.5361], ["Si", 0.2215, 0.9161, 0.5009], ["O", 0.0981, 0.4052, 0.7031], ["O", 0.2342, 0.0448, 0.8982], ["Si", 0.4574, 0.6596, 0.9208], ["N", 0.2322, 0.8719, 0.626], ["N", 0.8993, 0.7231, 0.6688], ["O", 0.0361, 0.609, 0.8041], ["O", 0.3568, 0.5852, 0.9197], ["Si", 0.328, 0.4588, 0.9224], ["Si", 0.5077, 0.9864, 0.5848], ["Si", 0.3474, 0.1364, 0.6055], ["O", 0.2127, 0.4391, 0.9021], ["O", 0.758, 0.2229, 0.7638], ["O", 0.6817, 0.7732, 0.9207], ["O", 0.2451, 0.8265, 0.8773], ["O", 0.8693, 0.8119, 0.895], ["Si", 0.9878, 0.3063, 0.7739], ["O", 0.8989, 0.5296, 0.5632], ["O", 0.8202, 0.1933, 0.6293], ["O", 0.5241, 0.0118, 0.8097], ["Si", 0.6344, 0.2224, 0.7506], ["N", 0.392, 0.2621, 0.6082], ["O", 0.7257, 0.1795, 0.9323], ["O", 0.3222, 0.6446, 0.6374], ["Si", 0.4383, 0.2808, 0.7893], ["O", 0.8294, 0.1865, 0.4825], ["O", 0.4828, 0.7693, 0.7042], ["N", 0.9865, 0.4438, 0.7661], ["O", 0.7077, 0.2032, 0.0032], ["O", 0.2205, 0.1993, 0.8467], ["N", 0.7951, 0.375, 0.9551], ["Si", 0.8507, 0.3083, 0.6451], ["O", 0.0863, 0.0958, 0.4413], ["O", 0.978, 0.4986, 0.4948], ["O", 0.3683, 0.2006, 0.8966], ["Si", 0.5099, 0.124, 0.5112], ["Si", 0.9323, 0.3337, 0.8519], ["O", 0.1991, 0.5294, 0.5929], ["O", 0.6234, 0.2438, 0.707], ["O", 0.6403, 0.5147, 0.8202], ["Si", 0.4718, 0.0532, 0.7685], ["Si", 0.0787, 0.3038, 0.5898], ["O", 0.8514, 0.3822, 0.6081], ["O", 0.3182, 0.4265, 0.9654], ["N", 0.4303, 0.9623, 0.7398], ["Si", 0.7628, 0.7045, 0.6771], ["O", 0.4042, 0.1625, 0.7766], ["O", 0.4115, 0.7369, 0.8318], ["Si", 0.1591, 0.1021, 0.6674], ["Si", 0.0006, 0.6323, 0.6609], ["N", 0.6005, 0.6478, 0.5655], ["O", 0.5943, 0.4485, 0.6932], ["Si", 0.9519, 0.8542, 0.7847], ["Si", 0.1624, 0.2976, 0.8276], ["O", 0.6231, 0.0508, 0.8919], ["Si", 0.9644, 0.9814, 0.6393], ["O", 0.3534, 0.3578, 0.7682]]}, "structure_after_r2scan": {"lattice_angstrom": [[12.697, 0.0, 0.0], [0.0, 12.697, 0.0], [0.0, 0.0, 35.638]], "sites_fractional": [["Ga", 0.9363, 0.0722, 0.4536], ["In", 0.1795, 0.2339, 0.4506], ["Ga", 0.9767, 0.5812, 0.4515], ["In", 0.2933, 0.7522, 0.4344], ["Ga", 0.4001, 0.9891, 0.4485], ["In", 0.7016, 0.2095, 0.443], ["Ga", 0.5052, 0.5677, 0.4474], ["In", 0.7895, 0.8367, 0.4377], ["Sb", 0.0951, 0.4011, 0.4076], ["Sb", 0.3478, 0.1408, 0.4021], ["Sb", 0.1171, 0.8449, 0.3989], ["Sb", 0.4085, 0.632, 0.3863], ["Sb", 0.5916, 0.3803, 0.4108], ["Sb", 0.857, 0.1413, 0.3911], ["Sb", 0.5927, 0.8973, 0.4083], ["Sb", 0.8487, 0.6431, 0.3988], ["Ga", 0.0039, 0.2623, 0.3575], ["In", 0.2407, 0.9938, 0.3574], ["Ga", 0.9909, 0.7396, 0.3545], ["In", 0.2446, 0.4913, 0.358], ["Ga", 0.4954, 0.2505, 0.3591], ["In", 0.7376, 0.9911, 0.3549], ["Ga", 0.5234, 0.7713, 0.3524], ["In", 0.7326, 0.4832, 0.3586], ["Sb", 0.1164, 0.125, 0.3118], ["Sb", 0.3836, 0.375, 0.3118], ["Sb", 0.1164, 0.625, 0.3118], ["Sb", 0.3836, 0.875, 0.3118], ["Sb", 0.6164, 0.125, 0.3118], ["Sb", 0.8836, 0.375, 0.3118], ["Sb", 0.6164, 0.625, 0.3118], ["Sb", 0.8836, 0.875, 0.3118], ["Ga", 0.0, 0.0, 0.2672], ["In", 0.25, 0.25, 0.2672], ["Ga", 0.0, 0.5, 0.2672], ["In", 0.25, 0.75, 0.2672], ["Ga", 0.5, 0.0, 0.2672], ["In", 0.75, 0.25, 0.2672], ["Ga", 0.5, 0.5, 0.2672], ["In", 0.75, 0.75, 0.2672], ["Sb", 0.1164, 0.375, 0.2227], ["Sb", 0.3836, 0.125, 0.2227], ["Sb", 0.1164, 0.875, 0.2227], ["Sb", 0.3836, 0.625, 0.2227], ["Sb", 0.6164, 0.375, 0.2227], ["Sb", 0.8836, 0.125, 0.2227], ["Sb", 0.6164, 0.875, 0.2227], ["Sb", 0.8836, 0.625, 0.2227], ["Ga", 0.0, 0.25, 0.1781], ["In", 0.25, 0.0, 0.1781], ["Ga", 0.0, 0.75, 0.1781], ["In", 0.25, 0.5, 0.1781], ["Ga", 0.5, 0.25, 0.1781], ["In", 0.75, 0.0, 0.1781], ["Ga", 0.5, 0.75, 0.1781], ["In", 0.75, 0.5, 0.1781], ["Sb", 0.1164, 0.125, 0.1336], ["Sb", 0.3836, 0.375, 0.1336], ["Sb", 0.1164, 0.625, 0.1336], ["Sb", 0.3836, 0.875, 0.1336], ["Sb", 0.6164, 0.125, 0.1336], ["Sb", 0.8836, 0.375, 0.1336], ["Sb", 0.6164, 0.625, 0.1336], ["Sb", 0.8836, 0.875, 0.1336], ["Ga", 0.0161, 0.985, 0.093], ["In", 0.2548, 0.2463, 0.0877], ["Ga", 0.0037, 0.4942, 0.0902], ["In", 0.2482, 0.7519, 0.0886], ["Ga", 0.5119, 0.9914, 0.0877], ["In", 0.7333, 0.2648, 0.088], ["Ga", 0.4946, 0.5051, 0.0903], ["In", 0.7443, 0.7567, 0.0866], ["Sb", 0.12, 0.3739, 0.0434], ["Sb", 0.4003, 0.1232, 0.0436], ["Sb", 0.1085, 0.8696, 0.0406], ["Sb", 0.3834, 0.6261, 0.0466], ["Sb", 0.6027, 0.3901, 0.0415], ["Sb", 0.8784, 0.1035, 0.0584], ["Sb", 0.6376, 0.8927, 0.037], ["Sb", 0.8856, 0.6184, 0.0475], ["Ga", 0.9824, 0.2377, 0.017], ["In", 0.2926, 0.9552, 0.011], ["Ga", 0.0453, 0.6842, 0.0073], ["In", 0.2339, 0.5279, 0.0002], ["Ga", 0.5588, 0.2067, 0.0026], ["In", 0.8773, 0.0222, 0.9846], ["Ga", 0.4848, 0.7759, 0.0077], ["In", 0.7651, 0.4913, 0.0001], ["O", 0.7188, 0.463, 0.7564], ["Si", 0.0951, 0.4981, 0.7357], ["N", 0.982, 0.8203, 0.7369], ["O", 0.7213, 0.9367, 0.7791], ["O", 0.1194, 0.2799, 0.7938], ["O", 0.0394, 0.8778, 0.6246], ["O", 0.5836, 0.5879, 0.4892], ["O", 0.1923, 0.234, 0.9203], ["O", 0.7765, 0.808, 0.7047], ["Si", 0.5617, 0.5734, 0.5347], ["N", 0.3193, 0.8822, 0.4698], ["O", 0.605, 0.9209, 0.677], ["Si", 0.4909, 0.9046, 0.7027], ["O", 0.8434, 0.5871, 0.8011], ["O", 0.3836, 0.5401, 0.802], ["O", 0.9928, 0.2538, 0.7383], ["N", 0.9274, 0.2727, 0.8167], ["O", 0.2488, 0.9005, 0.5453], ["O", 0.5319, 0.7023, 0.9612], ["O", 0.0129, 0.2097, 0.5864], ["Si", 0.386, 0.8175, 0.8637], ["O", 0.6841, 0.7294, 0.8007], ["O", 0.2389, 0.4162, 0.8259], ["O", 0.3135, 0.3896, 0.5584], ["O", 0.7693, 0.3633, 0.6648], ["Si", 0.6202, 0.1632, 0.9198], ["O", 0.703, 0.2885, 0.5162], ["O", 0.9144, 0.0235, 0.6026], ["O", 0.7601, 0.5551, 0.6154], ["O", 0.6163, 0.263, 0.5809], ["Si", 0.2971, 0.967, 0.6573], ["Si", 0.7433, 0.842, 0.8076], ["N", 0.1218, 0.6832, 0.632], ["O", 0.8452, 0.0242, 0.8929], ["Si", 0.6677, 0.4166, 0.7963], ["O", 0.4311, 0.4038, 0.901], ["O", 0.3872, 0.4287, 0.4922], ["Si", 0.7688, 0.7896, 0.8832], ["Si", 0.6492, 0.6266, 0.6086], ["Si", 0.3169, 0.3622, 0.6094], ["O", 0.3747, 0.4504, 0.6349], ["Si", 0.0554, 0.2886, 0.7005], ["O", 0.5458, 0.5778, 0.6325], ["Si", 0.3518, 0.5488, 0.5057], ["O", 0.2468, 0.6805, 0.8178], ["O", 0.0466, 0.3679, 0.9422], ["O", 0.0575, 0.0767, 0.6496], ["Si", 0.4653, 0.2947, 0.8811], ["O", 0.5768, 0.6147, 0.9059], ["O", 0.3107, 0.1111, 0.5628], ["O", 0.9622, 0.5408, 0.6361], ["N", 0.0722, 0.8215, 0.8127], ["N", 0.0641, 0.6102, 0.7075], ["O", 0.4504, 0.3051, 0.8364], ["Si", 0.6351, 0.8554, 0.6411], ["Si", 0.8997, 0.1457, 0.5918], ["O", 0.736, 0.3431, 0.8254], ["O", 0.2105, 0.5028, 0.7578], ["O", 0.0902, 0.3343, 0.8672], ["Si", 0.7845, 0.2416, 0.9739], ["O", 0.6005, 0.1151, 0.4752], ["Si", 0.7972, 0.2323, 0.8133], ["Si", 0.9018, 0.8341, 0.6983], ["O", 0.4426, 0.779, 0.9014], ["O", 0.5813, 0.444, 0.543], ["O", 0.9715, 0.2955, 0.6666], ["Si", 0.0879, 0.7403, 0.7227], ["N", 0.0855, 0.3977, 0.5524], ["Si", 0.2018, 0.4666, 0.5535], ["Si", 0.936, 0.9367, 0.9024], ["O", 0.4208, 0.9044, 0.5822], ["O", 0.5416, 0.1533, 0.9554], ["Si", 0.1392, 0.348, 0.9124], ["Si", 0.1369, 0.8135, 0.6423], ["Si", 0.7347, 0.6259, 0.8214], ["Si", 0.4272, 0.562, 0.6491], ["Si", 0.5995, 0.3208, 0.5408], ["O", 0.9557, 0.4684, 0.8441], ["O", 0.5824, 0.2587, 0.8922], ["O", 0.2118, 0.998, 0.6905], ["O", 0.2094, 0.046, 0.5003], ["O", 0.5728, 0.2875, 0.6482], ["O", 0.1909, 0.995, 0.8299], ["Si", 0.1355, 0.7123, 0.8007], ["Si", 0.0198, 0.8416, 0.4634], ["O", 0.7644, 0.6742, 0.8628], ["O", 0.4234, 0.5801, 0.6943], ["N", 0.6889, 0.7351, 0.64], ["N", 0.2784, 0.092, 0.638], ["N", 0.8931, 0.3057, 0.8947], ["Si", 0.5297, 0.2271, 0.6121], ["O", 0.5772, 0.6106, 0.7398], ["Si", 0.2699, 0.1714, 0.8916], ["Si", 0.6667, 0.0441, 0.7948], ["O", 0.3926, 0.6965, 0.7585], ["Si", 0.6637, 0.5305, 0.723], ["N", 0.4906, 0.2553, 0.5224], ["O", 0.7274, 0.6089, 0.9636], ["N", 0.6191, 0.1096, 0.7577], ["Si", 0.3722, 0.3232, 0.517], ["O", 0.1329, 0.8091, 0.6879], ["Si", 0.0733, 0.9453, 0.8305], ["Si", 0.6493, 0.6717, 0.9387], ["O", 0.6152, 0.9144, 0.6022], ["Si", 0.9247, 0.319, 0.9388], ["O", 0.5578, 0.0375, 0.5432], ["Si", 0.3654, 0.6661, 0.8014], ["Si", 0.739, 0.0231, 0.8675], ["Si", 0.2971, 0.4551, 0.7874], ["N", 0.1939, 0.3168, 0.6145], ["O", 0.3955, 0.9437, 0.8533], ["O", 0.1676, 0.7286, 0.7566], ["Si", 0.4703, 0.666, 0.7241], ["O", 0.0329, 0.958, 0.8734], ["O", 0.8995, 0.3399, 0.5247], ["N", 0.4892, 0.0952, 0.6096], ["Si", 0.9582, 0.5324, 0.8047], ["N", 0.2739, 0.2453, 0.5029], ["Si", 0.2704, 0.9606, 0.8634], ["Si", 0.6499, 0.34, 0.6781], ["N", 0.5796, 0.3242, 0.7775], ["O", 0.4117, 0.9282, 0.667], ["N", 0.9182, 0.1966, 0.9701], ["N", 0.913, 0.9226, 0.4623], ["O", 0.1102, 0.8685, 0.4936], ["O", 0.3793, 0.8471, 0.9858], ["Si", 0.2356, 0.6473, 0.6093], ["O", 0.9115, 0.9454, 0.6754], ["O", 0.8353, 0.1586, 0.5535], ["O", 0.4067, 0.0756, 0.4978], ["Si", 0.8745, 0.5083, 0.6046], ["O", 0.2723, 0.7281, 0.5762], ["N", 0.7466, 0.1083, 0.8281], ["O", 0.2275, 0.5381, 0.5174], ["O", 0.9877, 0.9842, 0.7979], ["Si", 0.2951, 0.1222, 0.5181], ["N", 0.7262, 0.8894, 0.853], ["O", 0.1514, 0.2083, 0.692], ["O", 0.9663, 0.9477, 0.946], ["Si", 0.9679, 0.4454, 0.5316], ["O", 0.9965, 0.7178, 0.4673], ["O", 0.865, 0.8114, 0.8002], ["O", 0.3658, 0.6194, 0.469], ["N", 0.1345, 0.6324, 0.9748], ["Si", 0.8225, 0.2407, 0.5191], ["Si", 0.3016, 0.8524, 0.5822], ["O", 0.75, 0.5965, 0.6985], ["O", 0.4298, 0.5822, 0.5391], ["Si", 0.2245, 0.9183, 0.5013], ["O", 0.1066, 0.4037, 0.7053], ["O", 0.2548, 0.0465, 0.8967], ["Si", 0.4673, 0.6683, 0.9209], ["N", 0.248, 0.8745, 0.6262], ["N", 0.9145, 0.7227, 0.6687], ["O", 0.0501, 0.6195, 0.805], ["O", 0.3685, 0.5909, 0.9213], ["Si", 0.3433, 0.4642, 0.9259], ["Si", 0.5202, 0.9874, 0.5835], ["Si", 0.3578, 0.1377, 0.6044], ["O", 0.2254, 0.439, 0.9081], ["O", 0.7775, 0.235, 0.768], ["O", 0.6996, 0.7791, 0.9216], ["O", 0.2579, 0.8343, 0.8734], ["O", 0.8886, 0.8192, 0.8947], ["Si", 0.0017, 0.3133, 0.7784], ["O", 0.912, 0.5269, 0.5614], ["O", 0.8345, 0.1939, 0.6268], ["O", 0.5487, 0.0118, 0.8097], ["Si", 0.6564, 0.2323, 0.7524], ["N", 0.4015, 0.2635, 0.6067], ["O", 0.7349, 0.193, 0.936], ["O", 0.3405, 0.646, 0.6347], ["Si", 0.4556, 0.2845, 0.7913], ["O", 0.8371, 0.1763, 0.4805], ["O", 0.4957, 0.7745, 0.7029], ["N", 0.0004, 0.4497, 0.7689], ["O", 0.7096, 0.2014, 0.0076], ["O", 0.2407, 0.2103, 0.8491], ["N", 0.8288, 0.3685, 0.9693], ["Si", 0.8641, 0.3079, 0.6436], ["O", 0.0631, 0.1285, 0.4577], ["O", 0.993, 0.5039, 0.4934], ["O", 0.3899, 0.2025, 0.8979], ["Si", 0.5236, 0.1224, 0.5102], ["Si", 0.9496, 0.3459, 0.8573], ["O", 0.2106, 0.5335, 0.5912], ["O", 0.6603, 0.2514, 0.7086], ["O", 0.6518, 0.5269, 0.8201], ["Si", 0.4955, 0.0576, 0.7692], ["Si", 0.0934, 0.3059, 0.5874], ["O", 0.8842, 0.3802, 0.6067], ["O", 0.3389, 0.4351, 0.9692], ["N", 0.4556, 0.9698, 0.7392], ["Si", 0.7785, 0.7038, 0.6766], ["O", 0.4264, 0.1645, 0.7796], ["O", 0.4287, 0.7391, 0.831], ["Si", 0.1716, 0.1041, 0.6679], ["Si", 0.0169, 0.6329, 0.6605], ["N", 0.6241, 0.6488, 0.5647], ["O", 0.6056, 0.4491, 0.6944], ["Si", 0.9707, 0.8599, 0.7832], ["Si", 0.1776, 0.3079, 0.832], ["O", 0.641, 0.0578, 0.8946], ["Si", 0.9795, 0.9812, 0.6388], ["O", 0.3633, 0.3562, 0.7716]]}, "definitions": "The barrier for holes is the channel's valence edge less the insulator's, and that for electrons is the insulator's conduction edge less the channel's. By our own rule, the glass's valence edge passes over one filled level for every 20 anions, which in oxides usually puts it 0.2 to 0.7 eV under the highest, and with nitrogen can put it further. Its conduction edge passes over up to as many empty levels that are spread over fewer than ten atoms.", "notes_on_the_results": {"caveats": ["The channel has next to no gap in this calculation, and any that the real one has would lower the barrier for electrons."]}, "run_times": ["r²SCAN and HSE06 on the channel's crystal in our DFT code (8 atoms): 296 s on 16 vCPUs (Intel Xeon).", "melt, quench and vibrations of the glass with PET-MAD, 6 runs (121 atoms): 1,526 to 1,768 s each on 4 vCPUs (Intel Xeon).", "r²SCAN relaxation of the glass in our DFT code, 6 runs (121 atoms): 119 to 493 s each on 16 vCPUs (AMD EPYC, Intel Xeon).", "levels of the glass in our DFT code, once with HSE06 and twice with dielectric-dependent PBE0, 6 runs (121 atoms): 172 to 542 s each on 16 vCPUs (AMD EPYC, Intel Xeon).", "melt and quench of the insulator on the channel with PET-MAD, 10 runs (293 atoms): 607 to 1,391 s each on 16 vCPUs (AMD EPYC, Intel Xeon).", "r²SCAN relaxation of the stack in our DFT code, 10 runs (293 atoms): 270 to 1,238 s each on 16 vCPUs (AMD EPYC, Intel Xeon)."]}